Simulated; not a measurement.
{"formula": "Ba3NiNb2O9", "space_group": "P-3m1", "property": "dielectric response", "method": {"name": "r²SCAN+U (U = 2.4 eV on Ni) finite displacements for the vibrations and the Born charges, by forces and Berry phases, and HSE06 perturbation theory for the electronic permittivity, at 0 K, in its magnetic order and averaged over that order's domains", "program": "dft", "known_error": "In our tests of this method on magnetic insulators in which HSE06 gave a value, most of them with a U, the electronic permittivity was typically 5% from the measured one (12 crystals, whose mean errors reached 10%), and the static one typically 7% (15, many measured at room temperature, whose mean errors reached 21%)."}, "notes": ["The indices and the reflectance, at normal incidence, hold well below the gap and above the vibrations, and the polarisability is by Clausius and Mossotti's relation. A single permittivity is a mean over directions, and the single index and the reflectance follow from the mean electronic permittivity. The principal indices are listed lowest first, and the birefringence is their spread.", "Tensors have x along a and y in the plane of a and b, and a Born tensor is that of the atom at its site's listed position, with a row for each direction of the field. An element's sites are numbered in the structure's order.", "The listed frequencies are harmonic, at Γ and transverse, with each degenerate set given once. Stability away from Γ wasn't calculated.", "The remaining notes are on the crystal's structure and ground state.", "In our tests on oxides of divalent Mn or Ni, the gap in r²SCAN with a U was mostly too narrow, by up to 1.8 eV.", "r²SCAN+U can choose the wrong magnetic order, or give one to a crystal that really has none."], "caution": "Some of these results are doubtful; see the notes after them.", "values": {"static_permittivity": 34.2, "electronic_permittivity": 4.58, "ionic_permittivity": 29.6, "refractive_index": 2.14, "principal_refractive_indices": [2.126, 2.148, 2.148], "birefringence": 0.022, "reflectance_below_the_gap": 0.132, "electronic_polarisability_Å3_per_formula_unit": 26.5, "static_permittivity_tensor": [[38.4, 0, 0], [0, 38.4, 0], [0, 0, 25.7]], "electronic_permittivity_tensor": [[4.62, 0, 0], [0, 4.62, 0], [0, 0, 4.52]], "born_charges_e": [{"site": "Ba1", "mean": 2.75, "tensor": [[3.01, 0, 0], [0, 3.01, 0], [0, 0, 2.24]]}, {"site": "Ba2", "mean": 2.8, "tensor": [[2.67, 0, 0], [0, 2.67, 0], [0, 0, 3.05]]}, {"site": "Ni", "mean": 2.66, "tensor": [[2.63, 0, 0], [0, 2.63, 0], [0, 0, 2.72]]}, {"site": "Nb", "mean": 6.9, "tensor": [[7.06, 0, 0], [0, 7.06, 0], [0, 0, 6.58]]}, {"site": "O1", "mean": -3.05, "tensor": [[-1.9, 0, 0], [0, -4.27, -1.78], [0, -1.53, -2.99]]}, {"site": "O2", "mean": -2.61, "tensor": [[-3.02, 0.65, -0.82], [0.65, -2.26, 0.47], [-0.87, 0.5, -2.54]]}], "infrared_active_frequencies_cm-1": [99, 113, 140, 140, 161, 214, 218, 235, 273, 306, 405, 428, 485, 539, 596, 786], "permittivity_that_each_adds": [0.64, 0.06, 1.81, 5.03, 4.48, 10.8, 1.87, 0.56, 0.7, 2.18, 0.0, 0.01, 0.33, 0.53, 0.58, 0.0], "other_optical_frequencies_cm-1": [102, 105, 175, 177, 186, 267, 270, 296, 382, 433, 560, 781], "highest_polar_longitudinal_frequency_cm-1": 787}, "measured": ["Measured: static permittivity 31 (ceramic, at microwave frequency).", "Measured: static permittivity 31.2 (polycrystal, microwave permittivity)."], "structure": {"cell": {"a": 5.767, "c": 7.084}, "sites": [["Ba", "1a", 0, 0, 0], ["Ba", "2d", "1/3", "2/3", 0.3356], ["Ni", "1b", 0, 0, 0.5], ["Nb", "2d", "1/3", "2/3", 0.8214], ["O", "3e", 0.5, 0, 0], ["O", "6i", 0.1714, 0.8286, 0.6741]], "relaxed_in": "r²SCAN+U (U = 2.4 eV on Ni)", "starting_structure": "a calculated one from the Open Quantum Materials Database"}, "ground_state": {"method": "r²SCAN+U", "program": "dft", "energy_above_hull_meV_per_atom": 0, "magnetic_order": "antiferromagnetic"}, "notes_on_the_results": {"notes": ["Perturbation theory here doesn't take r²SCAN with spin, so the electronic permittivity is HSE06's, on the same structure. The field's k-mesh was a little too coarse. So HSE06's response is corrected by half of the change that PBEsol+U shows from that mesh to a converged one, since HSE06's electronic permittivity changed by about that share in our tests. Uncorrected, the mean electronic permittivity is 4.54.", "Of the 29.6 that the ions add to the mean permittivity, 10.8 comes from the vibration at 214 cm⁻¹ (kinetic energy 61% O and 36% Nb), 5.03 from that at 140 cm⁻¹ (48% Ba, 25% O, 15% Nb and 12% Ni) and 4.48 from that at 161 cm⁻¹ (83% O and 16% Ni). The lowest vibration that adds 0.1 or more is at 99 cm⁻¹ (94% Ba), and adds 0.64. The polar vibrations' mean frequency, weighted by what each adds and taken over inverse squares, is 180 cm⁻¹.", "The lowest optical vibration's kinetic energy is 94% Ba, and the highest one's 100% O.", "The structure's symmetry forbids piezoelectricity.", "For comparison, the crystal was relaxed again and calculated wholly in PBEsol, with a U of 6.2 eV on Ni. Its volume there is 1.8% smaller. That gives a mean electronic permittivity of 5.28 and a static one of 35.2, with the lowest vibration at 95 cm⁻¹. That relaxation, and any run in PBEsol with phonons or Berry phases, count in this record's times, but not in its values."]}, "run_times": {"this_property": ["r²SCAN+U finite-difference Γ-point phonons with their ground state (30 atoms, 24 k-points, spin-polarised): 39 min on 16 vCPUs (AMD EPYC).", "r²SCAN+U single point with Berry-phase polarisation, 28 runs (30 atoms, 4×4×4 k-mesh, spin-polarised): 91 s to 5.6 min each on 16 vCPUs, summing to 74 min.", "HSE06 single point (30 atoms, 9 k-points, spin-polarised): 3.8 min on 16 vCPUs (Intel Xeon).", "HSE06 DFPT permittivity and Born charges with their ground state (30 atoms, 9 k-points, spin-polarised): 13 min on 32 vCPUs (AMD EPYC).", "PBEsol+U single point (30 atoms, 24 k-points, spin-polarised): 17 s on 4 vCPUs (AMD EPYC).", "PBEsol+U single point, 2 runs (30 atoms, 108 k-points, spin-polarised): 28 to 45 s each on 16 vCPUs (AMD EPYC).", "PBEsol+U single point with band energies, 6 runs (30 atoms, 108 k-points, spin-polarised): from 34 s (bands at 10 k-points) to 90 s (bands at 20 k-points) on 16 vCPUs, summing to 5.8 min.", "PBEsol+U DFPT permittivity and Born charges with their ground state, 2 runs (30 atoms, spin-polarised): 61 s (9 k-points) and 3.5 min (24 k-points, 96-point k-mesh for the field's response in a reduced basis) on 16 vCPUs (AMD EPYC).", "PBEsol+U relaxation (30 atoms, 24 k-points, spin-polarised, 8 steps): 1.9 min on 16 vCPUs (AMD EPYC).", "PBEsol+U DFPT Γ-point phonons, permittivity and Born charges with their ground state (30 atoms, 24 k-points, 96-point k-mesh for the field's response in a reduced basis, spin-polarised): 49 min on 16 vCPUs (Intel Xeon).", "Together these used 55 vCPU-hours."]}}